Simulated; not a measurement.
{"formula": "Cu2InCl6", "space_group": "C2/c", "property": "orbital make-up of the electronic states", "method": {"name": "r²SCAN+U+rVV10 (U = 3 eV on Cu), with Löwdin's projections of the states", "program": "our DFT code", "known_error": "In our tests on eleven compounds of Cr to Ni, VASP's U, which acts on other orbitals than our DFT code's, gave the d states 1 to 9 points more of the valence edge, in one made the lowest empty state another band's, and moved the d states' centre up by up to 0.4 eV and the anion's p down by up to 0.6 in the five where those were compared, while another choice of orbitals often changes a share by 10 to 60% of itself."}, "notes": ["Our DFT code projects the states on free atoms' orbitals, made orthogonal by Löwdin's method, and our own script averages over energy, so counts and shares are approximate.", "A shell's centre is the mean energy of the middle 80% of its filled states, over all its element's atoms, and its marks are the means around their 10% and 90% points. Its count includes its share of the bonds, so a formally empty shell has one too.", "Energies are from the Fermi level, and states are counted down to −12 eV, or −17 for In 5s, In 5p and Cl 3p. A shell may have gaps between its marks, so its centre is a mean and needn't be a level. Weight in a distant band can pull a mark far out, and the centre too.", "The U lowers the filled states of the shell that it acts on and raises the empty ones, so these figures depend on its size.", "Densities of states are of both spins, and are converged to about 5%, except beside narrow peaks and in dips. Those at the Fermi level are averaged over about 0.1 eV, so beside a steep edge they take in its tail.", "The rest of the states lies in shells that aren't named, such as most elements' outer s, or in no orbital, as between the atoms. Most metals' empty p shells aren't projected on, so their neighbours' counts and shares take in part of that weight.", "These states are calculated without spin–orbit coupling, which would split In 5p.", "The remaining notes are on the crystal's structure and ground state.", "r²SCAN+U+rVV10 can choose the wrong magnetic order, or give one to a crystal that really has none."], "caution": "The crystal's structure or ground state is in some doubt; see the notes after the results.", "structure": {"cell": {"a": 12.131, "b": 11.336, "c": 6.216, "beta": 101.69}, "sites": [["Cu", "8f", 0.1249, 0.0786, 0.2518], ["In", "4e", 0, 0.4049, 0.25], ["Cl", "8f", 0.1204, 0.4278, 0.6297], ["Cl", "8f", 0.1307, 0.2616, 0.1301], ["Cl", "8f", 0.1187, 0.0966, 0.606]], "relaxed_in": "r²SCAN+U+rVV10 (U = 3 eV on Cu)", "starting_structure": "a calculated one from the Alexandria database"}, "values": {"filled_shells": {"Cu 3d": {"electrons_per_atom": 9.6, "centre_eV": -2.74, "lower_mark_eV": -4.4, "upper_mark_eV": -1.1}, "In 5s": {"electrons_per_atom": 0.8, "centre_eV": -7.32, "lower_mark_eV": -15.8, "upper_mark_eV": -5.0}, "In 5p": {"electrons_per_atom": 1.4, "centre_eV": null, "lower_mark_eV": null, "upper_mark_eV": -3.0}, "Cl 3p": {"electrons_per_atom": 5.5, "centre_eV": -2.88, "lower_mark_eV": -5.0, "upper_mark_eV": -1.2}}, "states_at_the_fermi_level_per_eV_per_atom": 0.099, "mean_states_per_eV_per_atom_in_ranges_from_the_fermi_level": {"−1.5 to 0 eV": 0.7, "−0.3 to 0 eV": 0.11, "0 to 0.3 eV": 0.12, "0 to 1.5 eV": 0.074}, "shares_at_the_fermi_level_percent": {"Cu 3d": 64, "Cl 3p": 32, "the rest": 4}, "states_at_the_fermi_level_per_eV_per_atom_of_its_element": {"Cu 3d": 0.29, "In 5s": 0.001, "In 5p": 0.001, "Cl 3p": 0.048}}, "ground_state": {"method": "r²SCAN+U+rVV10", "program": "our DFT code", "energy_above_hull_meV_per_atom": 62, "magnetic_order": "ferromagnetic", "kind_of_order_is_decided_in_this_method": false}, "notes_on_the_results": {"notes": ["Part of In 5p lies far down, among the s bands, which pull its lower mark down to −15.6 eV, and can pull its centre too, which comes out at −8.48 eV, so neither is given as a value.", "Within 1.5 eV of the Fermi level the density of states, per eV and atom and averaged over about 0.1 eV, is highest (1.43) at −1.05 eV. Within 1.5 eV of the Fermi level it is lowest (0.000) at the upper end of that range.", "The remaining notes are on the crystal's structure and ground state.", "The magnetic order is undecided, since the lowest states are too close to rank with confidence.", "The electrons with a U may settle in several states, and this is the lowest that a search found in this cell.", "The crystal comes out as a metal with its U, which suits insulators: a U favours moments, and an order of charges or orbitals that would open a gap can be missed."]}, "run_times": {"this_property": ["Our DFT code, r²SCAN+U+rVV10 single point with density of states (18 atoms, 150 k-points, 704-point k-mesh for the density of states, spin-polarised): 4.2 min on 16 vCPUs (Intel Xeon)."]}}